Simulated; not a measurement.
{"material": "rutile TiO₂ with 1 Sc for Ti and 1 F for O in 8 formula units, in the lowest arrangement found, stress-free", "wanted": "its energy against competing phases", "series": ["rutile TiO₂ with 1 M for Ti and 1 F for O in 8 formula units, in the lowest arrangement found, stress-free: M changes", "rutile TiO₂ with 1 Sc for Ti in 8 formula units, made neutral, in the lowest arrangement found, stress-free: what makes it neutral changes", "rutile TiO₂ with n times 1 Sc for Ti and 1 F for O, in the lowest arrangement found, stress-free: the share changes"], "method": "Plane-wave PAW DFT in VASP 6.6.1 (a patched build, r10), at 0 K and without spin, in a neutral periodic cell, Ti₇ScO₁₅F. It has a cutoff of 600 eV, mostly the GW potentials, a correction for Pulay stress, and 16 k-points, moved a quarter of a step off Γ. The learned potential PET-MAD relaxed all 5 distinct arrangements of the added and missing atoms. It then searched for distortions from 184 shaken starts, and PBEsol relaxed its lowest 5 minima and went on from the lowest. The arrangements had two searches, of which the second and longer favoured symmetric ones, and replaced the first only if PBEsol put it 3 meV per formula unit lower. Each functional relaxed the atoms and the lattice itself, and went on downhill wherever a vibration at Γ was unstable, alone or with a strain, whose stiffness was taken from the learned potential. So only distortions with this cell's period were tried. Each other phase has its own search and relaxations, in a cell and on a k-mesh of its own. The α-PbO₂-type cell had no test of its vibrations in DFT. HSE06's energies are for the r²SCAN+rVV10 structures, as PBEsol's on a fine k-mesh plus the hybrid's change from it on a coarse one.", "definitions": "A formula unit is that of the undoped host, TiO₂, with its share of any added or missing atoms. Energies have no zero-point or thermal part, and no surfaces. A cell's framework is the bonds of the cations on Ti's sites, up to 1.3 times each one's mean length. The cell counts as its phase while it keeps most of the ideal framework's bonds, gains few others, and keeps roughly its shape, so it may be tilted, distorted, or rebuilt around a dopant. Coordinations are Hoppe's effective ones.", "known_errors": ["Against measurements, where the first method is judged by marks that were set beforehand.", "The enthalpy from undoped rutile to anatase, brookite and α-PbO₂-type TiO₂, in r²SCAN+rVV10, PBEsol, the LDA and HSE06: 3 changes are off by 169%, 287%, 240% and 305% of their mean size (mark 50%); the sign is right in 0, 0, 0 and 0 of 3 (mark 100%). That misses.", "Every method here puts undoped anatase, brookite and α-PbO₂-type TiO₂ below rutile, though all three are measured to lie above it.", "In four cases, finer k-meshes moved these energies by up to 1.5 meV per formula unit (6% of that difference), and HSE06's by up to 4 meV (1% of that one).", "A doped cell is one arrangement, and not an average over them. So the arrangement, and the cell's shape, can decide the sign of a change, and of a trend with the share.", "The learned potential slightly favours polar forms. Of the first 135 cells that were searched again from another seed, two ended lower, by 1 and 4 meV per formula unit. "], "the anatase phase's energy over the rutile one's, in meV per formula unit": {"r²SCAN+rVV10": 18.6, "PBEsol": -40.3, "LDA": -10.5, "HSE06": -68.3, "methods_agree_on_the_sign": "no"}, "the α-PbO₂-type phase's energy over the rutile one's, in meV per formula unit": {"r²SCAN+rVV10": -17.0, "PBEsol": -10.7, "LDA": -19.4, "HSE06": 4.8, "methods_agree_on_the_sign": "no"}, "changes": {"from": "rutile TiO₂, stress-free", "the anatase phase's energy over the rutile one's, in meV per formula unit": {"r²SCAN+rVV10": 22.9, "PBEsol": 22.5, "LDA": 24.1, "HSE06": 23.0, "methods_agree_on_the_sign": "yes"}, "the α-PbO₂-type phase's energy over the rutile one's, in meV per formula unit": {"r²SCAN+rVV10": 9.6, "PBEsol": 11.7, "LDA": 9.1, "HSE06": 11.0, "methods_agree_on_the_sign": "yes"}}, "each_phase_in_r²SCAN+rVV10": {"rutile": {"space_group": "Imm2", "a_b_c_A": [4.612, 4.612, 2.993], "volume_per_formula_unit_A3": 31.83, "mean_bond_A_and_coordination": {"Sc": [2.066, 6.0], "Ti": [1.945, 5.7]}, "framework's_bonds": {"ideal": 48, "lost": 0, "new": 0}, "largest_shift_from_an_ideal_site_A": 0.18, "HSE06_gap_eV": 3.64}, "anatase": {"space_group": "Cmm2", "a_b_c_A": [3.793, 3.808, 9.69], "volume_per_formula_unit_A3": 34.99, "mean_bond_A_and_coordination": {"Ti": [1.936, 5.8], "Sc": [2.083, 5.8]}, "framework's_bonds": {"ideal": 48, "lost": 1, "new": 0}, "largest_shift_from_an_ideal_site_A": 0.34, "HSE06_gap_eV": 3.7}, "α-PbO₂-type": {"space_group": "P1", "a_b_c_A": [4.573, 5.527, 4.934], "volume_per_formula_unit_A3": 31.17, "mean_bond_A_and_coordination": {"Ti": [1.936, 5.4], "Sc": [2.063, 5.9]}, "framework's_bonds": {"ideal": 48, "lost": 0, "new": 0}, "largest_shift_from_an_ideal_site_A": 0.18, "HSE06_gap_eV": 4.39}}, "run_times": ["a search with the learned potential PET-MAD, 4 runs (24 atoms): 63 to 171 s each on 16 vCPUs (AMD EPYC, Intel Xeon).", "a search with the learned potential PET-MAD, 3 runs (24 atoms): 96 to 203 s each on 32 vCPUs (AMD EPYC).", "PBEsol relaxation in VASP, 23 runs (24 atoms): 60 to 791 s each on 16 vCPUs (AMD EPYC, Intel Xeon).", "PBEsol forces on displaced atoms in VASP, 6 runs (24 atoms): 779 to 1,225 s each on 16 vCPUs (AMD EPYC, Intel Xeon).", "r²SCAN+rVV10 relaxation in VASP, 3 runs (24 atoms): 306 to 1,155 s each on 16 vCPUs (AMD EPYC, Intel Xeon).", "PBEsol permittivity and Born charges by perturbation theory in VASP, 3 runs (24 atoms): 629 to 1,877 s each on 16 vCPUs (AMD EPYC, Intel Xeon).", "r²SCAN+rVV10 forces on displaced atoms in VASP, 7 runs (24 atoms): 535 to 1,269 s each on 16 vCPUs (AMD EPYC).", "r²SCAN+rVV10 relaxation under constant forces in VASP, 3 runs (24 atoms): 840 to 2,030 s each on 16 vCPUs (AMD EPYC, Intel Xeon).", "r²SCAN+rVV10 levels on a fine mesh in VASP (24 atoms): 830 s on 16 vCPUs (AMD EPYC).", "PBEsol relaxation under constant forces in VASP, 2 runs (24 atoms): 367 to 476 s each on 16 vCPUs (AMD EPYC).", "PBEsol levels on a fine mesh in VASP, 4 runs (24 atoms): 185 to 326 s each on 16 vCPUs (AMD EPYC, Intel Xeon).", "LDA relaxation in VASP, 3 runs (24 atoms): 150 to 293 s each on 16 vCPUs (AMD EPYC).", "LDA forces on displaced atoms in VASP, 4 runs (24 atoms): 122 to 809 s each on 16 vCPUs (AMD EPYC).", "LDA permittivity and Born charges by perturbation theory in VASP (24 atoms): 1,260 s on 16 vCPUs (AMD EPYC).", "LDA relaxation under constant forces in VASP, 2 runs (24 atoms): 394 to 546 s each on 16 vCPUs (AMD EPYC, Intel Xeon).", "LDA levels on a fine mesh in VASP (24 atoms): 334 s on 16 vCPUs (AMD EPYC).", "HSE06 single point in VASP, 3 runs (24 atoms): 556 to 843 s each on 32 vCPUs (AMD EPYC).", "dielectric-dependent hybrid single point in VASP (24 atoms): 549 s on 32 vCPUs (AMD EPYC)."]}